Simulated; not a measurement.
{"series": "Ru(CH2CHCHCH2)(PhEt)* → Ru(cyclo[C(CHCH3)CHCHCHCHCH])(CH2CHCHCH2)* + H* (PhEt is ethylbenzene, C8H10), on the clean faces of conductors", "what_changes": "the face", "about": "These values are gathered from the members' own records, and the series may have further members that aren't given here. A pair of members is compared in the methods that have both. The methods disagree on it if two put it in opposite orders, each by more than any stated margin, and it's otherwise too close to tell if one is within that margin. Signs are counted likewise. A percentage is null where the mean size is within the margin. Agreement between methods doesn't show that they're right.", "quantities": [{"quantity": "the reaction's energy, in eV", "methods_and_checks": ["Plane-wave PAW DFT. rev-vdW-DF2 made the structures and vibrations, from starts that learned potentials proposed, and r²SCAN+rVV10, optB88-vdW and RPBE are single points on those structures. optB88-vdW is close kin to rev-vdW-DF2, so their agreement shows little, and RPBE has no dispersion, so it binds large fragments too weakly. A star marks what is adsorbed. Each fragment is alone in its cell on a clean face, where a film that grows is crowded and rough. Energies are electronic, with no zero-point energy unless they say so. Against 9 binding energies of H, O and small molecules on Ru, Rh and Ir, derived from measurements, the mean absolute error was 0.33 eV (29% of the mean size) in rev-vdW-DF2, 0.49 (43%) in r²SCAN+rVV10, 0.33 (29%) in optB88-vdW and 0.29 (25%) in RPBE. In rev-vdW-DF2, all of them were too strong. RPBE's error is mostly that of NH₃ and two alkanes, which it binds too weakly or not at all. In rev-vdW-DF2, 7 differences between them of over 0.2 eV (0.61 on average) were 25% off, and 100% had the right sign. So rev-vdW-DF2 missed our pass mark (0.2 eV and 25%, with differences under 50% off and 85% right in sign). Trends between faces are barely tested. No measured case had a halogen, a precursor or a large ligand, or was on Mo or a compound. In all 26 whole reactions that were checked against tabulated enthalpies (of metal halides, carbonyls and RuO₄), all four methods put the way from the gaseous precursor to the film too far uphill, by a mean 1.6 to 1.9 eV a molecule (47% to 57% of the mean size). Their spread doesn't show this error, and how it's shared among the steps is unknown."], "members": [{"member": "Ru(0001)", "note": "Ru(CH2CHCHCH2)(PhEt)* is 0.16 eV higher in rev-vdW-DF2 in the lowest pose found with no bond past the usual limit. Ru(cyclo[C(CHCH3)CHCHCHCHCH])(CH2CHCHCH2)* has a ring that lies on the slab, and holds its Ru by only one carbon, so it's well on the way to splitting.", "rev-vdW-DF2": -1.08, "r²SCAN+rVV10": -1.31, "optB88-vdW": -0.91, "RPBE": -0.32}, {"member": "Ru(10-11)", "note": "Ru(CH2CHCHCH2)(PhEt)* has a ring that lies on the slab, and holds its Ru by only one carbon, so it's well on the way to splitting. Ru(cyclo[C(CHCH3)CHCHCHCHCH])(CH2CHCHCH2)* is 0.19 eV higher in rev-vdW-DF2 in the lowest pose found with no bond past the usual limit.", "rev-vdW-DF2": -0.62, "r²SCAN+rVV10": -0.71, "optB88-vdW": -0.6, "RPBE": -0.4}], "agreement": {"margin": 0.05, "all methods but RPBE": {"on_each_member's_sign": {"agree": 2, "disagree": 0}, "on_each_pair's_order": {"agree": 1, "disagree": 0}}, "all methods": {"on_each_member's_sign": {"agree": 2, "disagree": 0}, "on_each_pair's_order": {"agree": 0, "disagree": 1}}, "r²SCAN+rVV10 against rev-vdW-DF2": {"on_each_member's_sign": {"agree": 2, "disagree": 0}, "on_each_pair's_order": {"agree": 1, "disagree": 0}, "mean_difference": -0.16, "mean_absolute_difference_as_percent_of_the_mean_size": 18.8, "mean_absolute_difference_in_changes_between_members_as_percent_of_their_mean_size": 30.4}, "optB88-vdW against rev-vdW-DF2": {"on_each_member's_sign": {"agree": 2, "disagree": 0}, "on_each_pair's_order": {"agree": 1, "disagree": 0}, "mean_difference": 0.095, "mean_absolute_difference_as_percent_of_the_mean_size": 11.2, "mean_absolute_difference_in_changes_between_members_as_percent_of_their_mean_size": 32.6}, "RPBE against rev-vdW-DF2": {"on_each_member's_sign": {"agree": 2, "disagree": 0}, "on_each_pair's_order": {"agree": 0, "disagree": 1}, "mean_difference": 0.49, "mean_absolute_difference_as_percent_of_the_mean_size": 57.6, "mean_absolute_difference_in_changes_between_members_as_percent_of_their_mean_size": 117.4}}}, {"quantity": "the barrier, as the rise from the reactants to the highest of them, the top and the products, in eV", "methods_and_checks": ["Plane-wave PAW DFT. rev-vdW-DF2 made the structures and vibrations, from starts that learned potentials proposed, and r²SCAN+rVV10, optB88-vdW and RPBE are single points on those structures. optB88-vdW is close kin to rev-vdW-DF2, so their agreement shows little, and RPBE has no dispersion, so it binds large fragments too weakly. A star marks what is adsorbed. Each fragment is alone in its cell on a clean face, where a film that grows is crowded and rough. Energies are electronic, with no zero-point energy unless they say so. Against 15 barriers of small molecules on Ru, Rh, Ir and NiAl, derived from measurements (three are those of functionals that match molecular beams, one of them RPBE), the mean absolute error was 0.41 eV (46% of the mean size) in rev-vdW-DF2, 0.50 (55%) in r²SCAN+rVV10, 0.35 (39%) in optB88-vdW and 0.16 (18%) in RPBE. On average rev-vdW-DF2 put the 7 from the gas 0.56 eV (77%) too low, the 5 splittings on the surface 0.29 eV (31%) too low and the 3 recombinations 0.28 eV (22%) too high. In rev-vdW-DF2, 29 differences between them of over 0.2 eV (0.87 on average) were 58% off, and 86% had the right sign. So rev-vdW-DF2 missed our pass mark (0.2 eV and 25%, with differences under 50% off and 85% right in sign). RPBE met it. Trends between faces are barely tested. No measured case had a halogen, a precursor or a large ligand, or was on Mo or a silicide. In all 26 whole reactions that were checked against tabulated enthalpies (of metal halides, carbonyls and RuO₄), all four methods put the way from the gaseous precursor to the film too far uphill, by a mean 1.6 to 1.9 eV a molecule (47% to 57% of the mean size). Their spread doesn't show this error, and how it's shared among the steps is unknown."], "members": [{"member": "Ru(0001)", "note": "Ru(CH2CHCHCH2)(PhEt)* is 0.16 eV higher in rev-vdW-DF2 in the lowest pose found with no bond past the usual limit. Ru(cyclo[C(CHCH3)CHCHCHCHCH])(CH2CHCHCH2)* has a ring that lies on the slab, and holds its Ru by only one carbon, so it's well on the way to splitting. ", "rev-vdW-DF2": 0.6, "r²SCAN+rVV10": 0.56, "optB88-vdW": 0.67, "RPBE": 0.89}, {"member": "Ru(10-11)", "note": "Ru(CH2CHCHCH2)(PhEt)* has a ring that lies on the slab, and holds its Ru by only one carbon, so it's well on the way to splitting. Ru(cyclo[C(CHCH3)CHCHCHCHCH])(CH2CHCHCH2)* is 0.19 eV higher in rev-vdW-DF2 in the lowest pose found with no bond past the usual limit.", "rev-vdW-DF2": 0.59, "r²SCAN+rVV10": 0.61, "optB88-vdW": 0.69, "RPBE": 0.88}], "agreement": {"margin": 0.05, "all methods but RPBE": {"on_each_member's_sign": {"agree": 2, "disagree": 0}, "on_each_pair's_order": {"agree": 0, "disagree": 0, "too_close_to_tell": 1}}, "all methods": {"on_each_member's_sign": {"agree": 2, "disagree": 0}, "on_each_pair's_order": {"agree": 0, "disagree": 0, "too_close_to_tell": 1}}, "r²SCAN+rVV10 against rev-vdW-DF2": {"on_each_member's_sign": {"agree": 2, "disagree": 0}, "on_each_pair's_order": {"agree": 0, "disagree": 0, "too_close_to_tell": 1}, "mean_difference": -0.01, "mean_absolute_difference_as_percent_of_the_mean_size": 5.0, "mean_absolute_difference_in_changes_between_members_as_percent_of_their_mean_size": null}, "optB88-vdW against rev-vdW-DF2": {"on_each_member's_sign": {"agree": 2, "disagree": 0}, "on_each_pair's_order": {"agree": 0, "disagree": 0, "too_close_to_tell": 1}, "mean_difference": 0.085, "mean_absolute_difference_as_percent_of_the_mean_size": 14.3, "mean_absolute_difference_in_changes_between_members_as_percent_of_their_mean_size": null}, "RPBE against rev-vdW-DF2": {"on_each_member's_sign": {"agree": 2, "disagree": 0}, "on_each_pair's_order": {"agree": 0, "disagree": 0, "too_close_to_tell": 1}, "mean_difference": 0.29, "mean_absolute_difference_as_percent_of_the_mean_size": 48.7, "mean_absolute_difference_in_changes_between_members_as_percent_of_their_mean_size": null}}}]}